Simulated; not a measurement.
{"formula": "C7H4N3OTl", "space_group": "P-1", "property": "band gap", "method": {"name": "HSE06, without phonons or spin–orbit coupling, but for the values that name the coupling", "program": "dft", "known_error": "In our tests on 150 semiconductors to which it gave 1 to 4 eV, HSE06 missed the measured gap by 0.3 eV on average, and was up to about 1 eV too narrow in ionic ones."}, "notes": ["The change that spin–orbit coupling makes to the gap is from HSE06 made self-consistent with it.", "Coordinates of k are in the reciprocal axes of the conventional cell."], "values": {"band_gap_eV": 2.9, "gap_type": "indirect", "valence_top_at": "zone-boundary point k = (0.5, 0, −0.5)", "conduction_bottom_at": "zone-boundary point k = (0.5, 0, 0)", "least_direct_gap_eV": 2.95, "least_direct_gap_at": "zone-boundary point k = (0.5, 0, 0)", "band_gap_with_spin_orbit_eV": 2.86, "least_direct_gap_with_spin_orbit_eV": 2.91}, "structure": {"cell": {"a": 3.644, "b": 9.449, "c": 11.804, "alpha": 68.33, "beta": 87.68, "gamma": 79.98}, "sites": [["Tl", "2i", 0.1456, 0.45, 0.3653], ["C", "2i", 0.0368, 0.0442, 0.2408], ["C", "2i", 0.0692, 0.1288, 0.1168], ["C", "2i", 0.09, 0.7163, 0.9311], ["C", "2i", 0.1662, 0.8786, 0.6892], ["C", "2i", 0.2133, 0.8824, 0.2957], ["C", "2i", 0.2795, 0.6497, 0.8542], ["C", "2i", 0.4129, 0.8084, 0.2206], ["O", "2i", 0.3614, 0.6593, 0.4528], ["N", "2i", 0.1952, 0.804, 0.4132], ["N", "2i", 0.3187, 0.7299, 0.7354], ["N", "2i", 0.4207, 0.2548, 0.8378], ["H", "2i", 0.062, 0.6499, 0.0269], ["H", "2i", 0.2025, 0.9392, 0.5926], ["H", "2i", 0.2224, 0.0754, 0.0581], ["H", "2i", 0.4031, 0.5279, 0.8871]], "relaxed_in": "r²SCAN+rVV10", "starting_structure": "a measured one from the Crystallography Open Database"}, "ground_state": {"method": "r²SCAN+rVV10", "program": "dft", "energy_above_hull_meV_per_atom": 366, "band_gap_eV": 1.95, "band_gap_with_spin_orbit_eV": 1.92, "magnetic_order": "none"}, "notes_on_the_results": {"notes": ["At their nearest, the two edges' k-points lie 0.29 Å⁻¹ apart."]}, "run_times": {"this_property": ["HSE06 single point with band energies, 2 runs (32 atoms): 18 s (16 k-points, bands at 1 k-point) and 51 s (32 k-points, bands at 7 k-points) on 16 vCPUs (AMD EPYC).", "HSE06+SOC single point with band energies (32 atoms, 16 k-points, bands at 1 k-point): 1.8 min on 32 vCPUs (AMD EPYC).", "Together these used 77 vCPU-minutes."]}}